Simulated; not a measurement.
{"formula": "C6H8N2O4", "space_group": "P2_1/c", "property": "spin–orbit splittings at the band edges", "method": {"name": "r²SCAN with spin–orbit coupling", "program": "dft", "known_error": "In our tests on 11 semiconductors with no atom heavier than tellurium, r²SCAN's split-off energies were typically 5% under the measured ones (in Carrier and Wei, arXiv:cond-mat/0403409), while its gaps are usually too narrow, and its spin splittings have had only one test against measurement (Sakano et al., arXiv:1205.3005)."}, "notes": ["The bands, and so the gap, were made self-consistent with spin–orbit coupling, with no atom moved.", "The crystal has an inversion, which with time reversal keeps every level twofold, so no band's spins are split.", "Coordinates of k are in the reciprocal axes of the conventional cell.", "The remaining notes are on the crystal's structure and ground state.", "In a crystal of molecules, the gap in r²SCAN+rVV10 was typically 35 to 45% narrower than by G₀W₀ in our tests."], "structure": {"cell": {"a": 5.256, "b": 5.929, "c": 12.321, "beta": 104.42}, "sites": [["C", "4e", 0.022, 0.018, 0.0588], ["C", "4e", 0.2049, 0.1624, 0.1166], ["C", "4e", 0.3896, 0.1932, 0.5759], ["H", "4e", 0.0933, 0.0748, 0.8946], ["H", "4e", 0.3582, 0.0163, 0.5939], ["H", "4e", 0.3643, 0.2137, 0.4861], ["H", "4e", 0.4078, 0.7333, 0.8805], ["O", "4e", 0.0736, 0.0762, 0.2795], ["O", "4e", 0.4079, 0.2041, 0.7918], ["N", "4e", 0.2288, 0.1775, 0.2372]], "relaxed_in": "r²SCAN+rVV10", "starting_structure": "a measured one from the Crystallography Open Database"}, "values": {"r²SCAN_gap_without_the_coupling_eV": 2.08, "r²SCAN_gap_with_the_coupling_eV": 2.08, "valence_top_at": "zone-boundary point k = (0.5, 0, 0)", "conduction_bottom_at": "zone-boundary point k = (0.5, 0.5, −0.5)", "valence_spin_splitting_meV": 0, "valence_spin_splitting_coefficient_α_eV_Å": 0, "conduction_spin_splitting_meV": 0, "conduction_spin_splitting_coefficient_α_eV_Å": 0}, "ground_state": {"method": "r²SCAN+rVV10", "program": "dft", "energy_above_hull_meV_per_atom": 540, "magnetic_order": "none"}, "notes_on_the_results": {"notes": ["Without the coupling, neither edge is a threefold level that lies clear of the other bands, so no split-off energy is given.", "The remaining notes are on the crystal's structure and ground state.", "Its volume ends 8% smaller than in the measured structure from which it began. The calculation leaves out thermal and zero-point expansion.", "Another structure of this formula, a measured one (COD 7103920) in space group P2_1/c too, made of separate CH₂O₂ and C₄H₄N₂ groups, lies 298 meV per atom below the crystal."]}, "run_times": {"this_property": ["r²SCAN single point (40 atoms, 30 k-points): 15 s on 4 vCPUs (Intel Xeon).", "r²SCAN single point (40 atoms, 112 k-points): 10 s on 16 vCPUs (Intel Xeon).", "r²SCAN single point with band energies, 2 runs (40 atoms, 30 k-points): 9 s (bands at 36 k-points) and 11 s (bands at 72 k-points) on 16 vCPUs (Intel Xeon).", "r²SCAN+SOC single point with band energies (40 atoms, 30 k-points, with a search for the band edges over many further k-points): 32 s on 16 vCPUs (Intel Xeon).", "Together these used 18 vCPU-minutes."]}}